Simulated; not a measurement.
{"formula": "ScVO4", "space_group": "I4_1/a", "property": "point defect", "of": {"defect": "Zr on Sc's site"}, "method": {"name": "r²SCAN supercell at one k-point, searched from several starting structures in PBEsol, relaxed in VASP, given its energies by single points in our DFT code, corrected for its size, and set against HSE06's band edges", "program": "VASP 6.6.1 for the supercells' structures, with our DFT code for their energies, our DFT code for the band edges and the permittivity, and pydefect 0.10.1 for the correction", "known_error": "Twenty donors' levels were 0.15 eV from measured ones on average, but the seven deeper than 0.1 eV were 0.4 off and the worst 1.4; formation energies were 0.5 eV off for Schottky and Frenkel pairs, nearly all in halides, and a like calculation of neutral oxygen vacancies was 0.8 eV off. All those tests but the oxygen vacancies' had VASP's energies for the supercells, and not our DFT code's. The cells weren't relaxed again in our DFT code, which would usually change the energies only slightly. A capture's relaxation and emission peak are more sensitive to that."}, "notes": ["Charges from +1 to −1 were calculated, in a supercell of 96 atoms whose images lie 9.7 Å apart. There, at one mean-value k-point, away from Γ, VASP relaxed eight defect structures with PBEsol, and then, with r²SCAN, the best at each charge that the defect held. A relaxation stops, often at its first step in the second functional, once it is predicted to gain under 4 meV more in the first or 8 meV in the second, and that gain is counted. One that runs out of steps may have up to 50 meV left. The size correction (after Kumagai and Oba) uses a static permittivity of 16 to 25 by axis.", "Only the nearest neighbours are listed, so longer bonds may be left out. In such a compound of V, HSE06's gap may be too wide as well as too narrow, and the levels' depths err with it. The edges' error also passes into the formation energies of charged states, and of those with a shallow or localised carrier.", "The remaining notes are on the crystal's structure and ground state.", "In our tests on thirteen oxides of pentavalent V, the gap in r²SCAN was from 13% narrower than the measured one to 30% wider, and more often wider."], "caution": "Some of these results are doubtful; see the notes after them.", "values": {"host_band_gap_eV": 3.98, "stable_charges": [1, 0], "further_charges_may_be_stable": true, "transition_levels": [{"charges": "+1/0", "above_valence_band_eV": 3.25, "below_conduction_band_eV": 0.73, "kind": "electron localised at the defect"}], "formation_energy_with_fermi_level_at_valence_band_top_eV": {"+1": -2.77, "0": 0.48}, "formation_energy_with_fermi_level_in_mid_gap_eV": -0.78, "growth_for_these_energies": {"favours_the_defect": "most", "chemical_potentials_from_elements_at_0_K_eV": {"Zr": -7.33, "Sc": -6.91}, "in_equilibrium_with": ["solid V₉O₁₇", "solid V₆O₁₃ from the Materials Project", "solid ZrO₂ from the Materials Project"]}, "unpaired_electrons": {"+1": 0, "0": 1}, "capture_of_a_carrier": {"charge_before": 0, "captures": "hole", "zero_phonon_line_eV": 3.25, "relaxation_energy_eV": 0.72, "mean_phonon_energy_meV": 84, "huang_rhys_factor": 8.6, "classical_barrier_to_nonradiative_capture_eV": 2.23, "emission_peak_if_radiative_eV": 2.53, "emission_width_at_300_K_eV": 0.6}}, "structure": {"origin_choice": 2, "cell": {"a": 4.851, "c": 10.621}, "sites": [["Sc", "4a", 0, 0.25, 0.125], ["V", "4b", 0, 0.25, 0.625], ["O", "16f", 0.1617, 0.0111, 0.2928]], "relaxed_in": "r²SCAN", "starting_structure": "a calculated one from the Open Quantum Materials Database"}, "ground_state": {"method": "r²SCAN", "program": "our DFT code", "energy_above_hull_meV_per_atom": 24, "magnetic_order": "none"}, "notes_on_the_results": {"notes": ["Aligned by the mean electrostatic potential, HSE06's valence-band top lies 0.66 eV below r²SCAN's, and its conduction-band bottom 0.58 eV above r²SCAN's, whose gap is 2.74 eV with the supercell's settings. Unless it is said below, a deep level stays put while those edges move, so its depth changes by that edge's shift.", "The formation energies and levels are from single points in our DFT code with r²SCAN, at the same k-point, on the structures that VASP relaxed: the perfect cell's and the defect's at charges of +1, 0 and −1, and also as the trapped electron distorts it. The elements' energies are our DFT code's too, as the chemical potentials are. The structures, the spins, the orbitals that decide which states count and the relaxation that follows a capture are VASP's. So are r²SCAN's own gap and band edges above, and the energy by which the perfect crystal traps a carrier, which therefore compares only roughly with the energies here.", "At the level (+1/0) the electron is localised on a single V (one with 7 O neighbours). Its energy is taken from the orbital that it fills, in the distorted cell with that orbital empty, since r²SCAN would spread it out, and moves with the conduction-band bottom from r²SCAN to HSE06. It isn't known whether the defect can turn negative, since no starting structure put a second electron into the first one's distortion.", "At a charge of +1, it has 8 O at 2.16 to 2.24 Å, where Sc had 8 O at 2.19 to 2.27 Å. At a charge of 0 the defect has the localised electron. 76% of its orbital is on one V. The V's 7 bonds to O, of 1.72 to 2.73 Å, change by between −0.05 and +0.07 Å.", "At a charge of 0 the defect can capture a hole from the valence-band top, which frees 3.25 eV. The atoms then move, by 1.2 amu^½ Å in mass-weighted distance, and give 0.72 eV to phonons, so the emission peaks at 2.53 eV. Of that relaxation, 0.23 eV is the correction for the cell's size, mostly for the ions' polarisation beyond it. The motion and its forces are only those within the cell. By the forces that set off that motion, the phonons' mean energy is 84 meV, and so the Huang–Rhys factor is 8.6. That makes the band 0.58 eV wide at half its height in the cold, and 0.60 eV at 300 K. The two states' parabolas cross 2.2 eV up, which is the classical barrier to capture without light. Any error in HSE06's gap passes into these energies. Stiff modes rule the phonons' mean energy, so the Huang–Rhys factor is a lower bound. The hole is taken from its band's edge, though by this method it first traps itself in this crystal, by perhaps 0.25 eV, which would lower the zero-phonon line by as much. In our tests in GaN, this method's emission peaks were 0.15 to 0.9 eV too low.", "Where Zr has a partly filled d or f shell, its levels are less sure, since r²SCAN misplaces such a shell. At a charge of −1 the extra electrons spread widely from each of the search's usual starting structures that settled in PBEsol, whose conduction band lies too low. So four distorted starting structures were relaxed again at a k-point where that band lies 0.08 eV higher. None gave a settled structure with those electrons localised in the gap. A DX centre isn't ruled out.", "By this method an electron also traps itself in the perfect crystal, by 0.53 eV, so no more than the rest of its depth binds it to the defect.", "O₂ is taken as no richer than at 1000 K and 1 bar, and all else is at 0 K. With the Fermi level less than 2.77 eV above the valence-band top its energy is below zero, so it would form until it had pushed the Fermi level back.", "The remaining notes are on the crystal's structure and ground state.", "The crystal lies 24 meV per atom above another structure of this formula, a measured one (COD 4501809) in space group I4_1/amd."]}, "run_times": {"this_property": ["Our DFT code, r²SCAN single point, 6 runs: from 4 s (12 atoms, 75 k-points) to 2.7 min (96 atoms, 1 k-point, spin-polarised) on 4 vCPUs, summing to 7.1 min.", "Our DFT code, HSE06 single point with band energies (12 atoms, 75 k-points, bands at 1 k-point): 24 s on 16 vCPUs (AMD EPYC).", "Our DFT code, r²SCAN single point with band energies, 2 runs (12 atoms, 147 k-points): 5 s (bands at 18 k-points) and 6 s (bands at 4 k-points) on 4 vCPUs.", "Our DFT code, r²SCAN DFPT Γ-point phonons, permittivity and Born charges with their ground state (12 atoms, 128 k-points, further k-points of its own for the field's response): 15 s on 16 vCPUs (AMD EPYC).", "pydefect, finite-size charge corrections, 14 runs: 2 to 5 s each on 4 vCPUs (AMD EPYC), summing to 47 s.", "Its runs, timed or not, include those on the perfect crystal, and any on an element, but not those behind its hull of competing phases."]}}